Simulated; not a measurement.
{"formula": "Ge2As2O7", "space_group": "P-1", "property": "orbital make-up of the electronic states", "method": {"name": "r²SCAN, with Löwdin's projections of the states", "program": "our DFT code", "known_error": "In our tests on 61 crystals, our DFT code and VASP agreed within 0.05 eV on a centre and 1 point on a share nine times in ten, but another choice of orbitals often changes a share by 10 to 60% of itself, and typically moves a centre by 0.1 eV, or by 0.3 for an early metal's d and 0.7 for a metal's p."}, "notes": ["Our DFT code projects the states on free atoms' orbitals, made orthogonal by Löwdin's method, and our own script averages over energy, so counts and shares are approximate.", "A shell's centre is the mean energy of the middle 80% of its filled states, over all its element's atoms, and its marks are the means around their 10% and 90% points. Its count includes its share of the bonds, so a formally empty shell has one too.", "What a shell has below the lowest energy that is counted, as in the 2s bands of N, O and F, is left out, so its count can be short.", "Energies are from the valence-band top, and states are counted down to −12 eV, or −17 for Ge 4s and As 4s. A shell may have gaps between its marks, so its centre is a mean and needn't be a level. Weight in a distant band can pull a mark far out, and the centre too.", "The shares of the highest filled and the lowest empty state are means over any states that are degenerate with them. Those within 0.3 eV can differ, since a flatter band nearby can outweigh that state.", "The rest of the states lies in shells that aren't named, such as most elements' outer s, or in no orbital, as between the atoms.", "The remaining notes are on the crystal's structure and ground state.", "The gap in r²SCAN is typically 20 to 30% too narrow, by our tests."], "values": {"filled_shells": {"Ge 4s": {"electrons_per_atom": 0.5, "centre_eV": -7.97, "lower_mark_eV": -10.4, "upper_mark_eV": -4.6}, "Ge 4p": {"electrons_per_atom": 1.0, "centre_eV": -4.63, "lower_mark_eV": -7.4, "upper_mark_eV": -2.1}, "As 4s": {"electrons_per_atom": 1.4, "centre_eV": -6.46, "lower_mark_eV": -10.3, "upper_mark_eV": -0.1}, "As 4p": {"electrons_per_atom": 1.6, "centre_eV": -3.61, "lower_mark_eV": -6.4, "upper_mark_eV": -0.2}, "O 2p": {"electrons_per_atom": 5.0, "centre_eV": -2.96, "lower_mark_eV": -7.1, "upper_mark_eV": -0.9}}, "shares_within_0.3_eV_of_the_valence_band_top_percent": {"O 2p": 59, "As 4s": 19, "As 4p": 18, "Ge 4p": 2, "the rest": 2}, "shares_within_0.3_eV_of_the_conduction_band_bottom_percent": {"As 4p": 40, "Ge 4s": 23, "O 2p": 15, "Ge 4p": 3, "As 4s": 1, "the rest": 18}, "shares_of_the_highest_filled_state_percent": {"O 2p": 60, "As 4s": 19, "As 4p": 17, "Ge 4p": 1, "the rest": 2}, "shares_of_the_lowest_empty_state_percent": {"As 4p": 42, "Ge 4s": 22, "O 2p": 14, "Ge 4p": 3, "As 4s": 1, "the rest": 18}}, "structure": {"cell": {"a": 7.208, "b": 7.576, "c": 13.385, "alpha": 85.92, "beta": 80.72, "gamma": 80.21}, "sites": [["Ge", "2i", 0.0601, 0.4609, 0.1354], ["Ge", "2i", 0.2482, 0.8084, 0.6025], ["Ge", "2i", 0.2961, 0.9676, 0.7953], ["Ge", "2i", 0.332, 0.6142, 0.3979], ["As", "2i", 0.0765, 0.2085, 0.6442], ["As", "2i", 0.0848, 0.7982, 0.9955], ["As", "2i", 0.19, 0.2698, 0.334], ["As", "2i", 0.4097, 0.3606, 0.8186], ["O", "2i", 0.051, 0.2468, 0.0975], ["O", "2i", 0.0753, 0.0673, 0.7602], ["O", "2i", 0.0651, 0.6845, 0.647], ["O", "2i", 0.1553, 0.3991, 0.8257], ["O", "2i", 0.1683, 0.0289, 0.5594], ["O", "2i", 0.1701, 0.7944, 0.3555], ["O", "2i", 0.2088, 0.4334, 0.2283], ["O", "2i", 0.1786, 0.5726, 0.0299], ["O", "2i", 0.2227, 0.422, 0.4232], ["O", "2i", 0.2889, 0.8368, 0.909], ["O", "2i", 0.3973, 0.686, 0.507], ["O", "2i", 0.3911, 0.8193, 0.6971], ["O", "2i", 0.4435, 0.1228, 0.8075], ["O", "2i", 0.4539, 0.417, 0.6862]], "relaxed_in": "r²SCAN", "starting_structure": "a calculated one from the Alexandria database"}, "ground_state": {"method": "r²SCAN", "program": "our DFT code", "energy_above_hull_meV_per_atom": 76, "magnetic_order": "none"}, "run_times": {"this_property": ["Our DFT code, r²SCAN single point with density of states (44 atoms, 48 k-points, 320-point k-mesh for the density of states): 4.9 min on 16 vCPUs (AMD EPYC)."]}}